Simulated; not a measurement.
{"material": "amorphous SiO₂/largely crystalline HfO₂ with an oxide layer of 75% Eu and 25% Ga", "family": "dipole layers between amorphous silica and largely crystalline hafnia", "design": {"dopant": "Ga", "codopant": "Eu", "share": 75}, "added_cations_1e14_per_cm2": {"Eu": 5.44, "Ga": 1.81}, "method": "Learned potentials made this structure. NEP89 quenched the two films, and PET-MAD relaxed them, and then, with every mass set to 25 u, melted the middle of the stack at 5000 K, held it at 3200 K for 4.5 ps, cooled it to 1400 K in 9 ps and then to 100 K, and relaxed it. r²SCAN in VASP at 420 eV (PAW, Γ point, dipole correction) then relaxed it for up to 12 steps, towards 0.12 eV/Å. Atoms tagged 0 stayed where the potentials put them, and those tagged 2 moved as one body. A threshold shift is the vacuum step of a blank, which is the same stack with a layer of HfO₂, less this stack's. The learned potential is poor for open 4f shells, so it melted Y in place of Eu, and only the DFT relaxation tells the two apart. There Eu is trivalent, with its 4f electrons held in the core, so their levels are left out of the gap. Our DFT code has no PAW file of Eu, Gd or Yb with 4f in the core, so VASP calculated these cells. The undoped ones are our DFT code's.", "check_against_measurements": "This method missed its check: for six elements, differences between mean shifts were 0.32 V off, where 0.25 was allowed and predicting no change gives 0.44. That supports a large change's direction, and not its size. The other quantities are unchecked. No measured shift was compared for Eu. No measured shift was compared for Ga.", "limits": "There is no silicon channel, gate metal or fixed charge, and the layer was put at the interface by hand. The potentials have no explicit long-range electrostatics. PET-MAD's energies favour large dipoles more than r²SCAN's do, so it probably exaggerates differences between layers. The slab's free faces can set its gap. The melt's height is fixed by an assumed volume for each oxide, which the added thickness mostly repeats.", "note": "This is one small glass. Its step scatters from glass to glass by 0.6 to 1.2 V, depending on the layer, so only the mean of many is a prediction. A state's shares are of its weight inside VASP's PAW spheres, and another division would give other shares.", "zero_of_the_shifts": "The blank only adds HfO₂ to HfO₂, which should shift nothing, yet its vacuum step lies 0.26 ± 0.05 V from that of the stack with no layer, for an unknown cause. So the zero of these shifts is unsure by about that much, and those from the blank were mostly more negative than the measured ones.", "threshold_shift_of_all_cells_V": {"mean": -0.338, "standard_error": 0.074, "cells": 128, "mean_from_the_stack_with_no_layer": -0.073}, "r2SCAN": {"vacuum_step_hafnia_less_silica_eV": -1.981, "slab_gap_eV": 3.735, "highest_filled_state_shares": {"O": 0.98, "Si": 0.01, "Hf": 0.0, "Eu": 0.01, "Ga": 0.0}, "lowest_empty_state_shares": {"O": 0.14, "Si": 0.0, "Hf": 0.86, "Eu": 0.0, "Ga": 0.0}, "threshold_shift_V": -0.404, "largest_force_left_eV_per_angstrom": 0.321, "dopants": {"Eu": {"effective_coordination_number": 5.26, "oxygen_bond_angstrom": 2.318, "share_of_its_oxygens_on_Si": 0.44, "share_of_its_oxygens_on_Hf": 0.48}, "Ga": {"effective_coordination_number": 3.85, "oxygen_bond_angstrom": 1.865, "share_of_its_oxygens_on_Si": 0.33, "share_of_its_oxygens_on_Hf": 0.33}}, "Si_O_Si_bridges": 42, "oxygens_on_one_Si": 12, "O_O_bonds": 0}, "structure_from_the_learned_potentials": {"cell_angstrom": [10.5, 10.5, 29.0], "elements": "O Si Si Si O O O Si O O O Si Si O Si O Si Si Si O Si O O Si O O O Si Si O O O O O Si O O Si O O Si O O O O Si O O Si O O O O Si O Si O O O Si Si O O Si O O O O O O O O Hf O O Hf O O O O Hf O O Hf Hf O Hf O O O Hf O Hf O O O O O Hf O Hf O O O Hf O O Hf O O Hf Hf O O Hf O O O O Hf Hf O O O O Hf O Hf O O Hf O O O Hf O O O Hf O Hf O O Hf Eu O O O Eu O Eu Eu Eu O O Ga O O Eu O O O O Ga", "tags": "11100011111001000110111001011001110001011000001100101011000001110010000121212211121221122211111221212111221211112122221122111122221211222222112111111111111111111111", "positions_angstrom": [[3.445, 3.114, 12.571], [3.659, 4.336, 11.468], [6.35, 7.405, 9.139], [1.159, 3.825, 5.956], [6.919, 7.622, 5.972], [6.469, 1.469, 6.193], [10.351, 4.393, 9.993], [9.174, 3.665, 10.84], [0.222, 0.748, 13.267], [7.328, 0.848, 11.201], [4.381, 8.512, 13.284], [8.874, 3.632, 6.282], [10.361, 4.846, 8.457], [6.122, 8.347, 15.315], [3.841, 4.795, 5.76], [1.033, 4.197, 7.543], [7.846, 0.888, 6.871], [8.167, 1.225, 9.906], [3.868, 9.087, 10.034], [4.77, 3.497, 5.361], [7.891, 6.281, 11.458], [9.707, 0.763, 10.008], [0.564, 8.794, 12.587], [8.081, 8.376, 6.856], [1.217, 0.791, 8.193], [8.312, 4.733, 11.651], [1.856, 8.238, 7.374], [4.752, 7.804, 14.691], [0.482, 0.013, 9.422], [8.982, 2.022, 6.575], [10.392, 9.069, 8.826], [5.042, 5.066, 12.017], [5.317, 8.337, 9.918], [2.588, 10.392, 13.309], [2.26, 1.358, 7.09], [3.602, 4.779, 7.359], [3.718, 9.927, 8.583], [10.156, 2.254, 13.433], [2.317, 4.683, 5.168], [8.227, 2.863, 9.831], [4.156, 10.061, 12.81], [7.567, 8.204, 8.415], [1.594, 2.268, 5.941], [10.159, 4.002, 5.33], [4.715, 6.122, 5.438], [6.066, 3.047, 6.244], [2.394, 5.304, 11.496], [4.175, 10.19, 11.215], [0.318, 7.854, 7.849], [0.245, 6.421, 8.623], [1.396, 0.041, 10.805], [8.157, 9.908, 6.314], [5.151, 0.505, 13.628], [4.162, 3.597, 8.302], [9.854, 2.715, 11.923], [5.895, 5.418, 13.336], [7.372, 3.883, 5.72], [3.384, 2.216, 7.902], [7.768, 0.681, 8.456], [3.17, 9.232, 7.207], [5.41, 7.195, 6.448], [4.004, 3.858, 9.905], [6.966, 6.328, 10.154], [1.194, 10.253, 12.4], [5.585, 6.609, 7.963], [2.811, 0.039, 6.314], [2.642, 8.119, 10.393], [9.612, 7.793, 6.728], [8.996, 4.578, 7.604], [4.389, 8.449, 6.516], [5.712, 3.369, 7.816], [4.948, 6.187, 14.458], [4.261, 10.497, 23.404], [2.317, 4.946, 14.938], [5.733, 10.498, 22.019], [1.089, 0.097, 19.237], [2.968, 8.755, 23.776], [8.254, 6.996, 21.824], [0.873, 10.051, 17.244], [7.176, 8.682, 20.186], [6.648, 10.216, 15.714], [8.257, 3.497, 21.826], [9.732, 8.347, 15.478], [4.261, 3.498, 23.406], [6.845, 5.25, 22.31], [3.5, 7.96, 15.738], [4.764, 2.133, 16.859], [5.728, 6.999, 22.016], [0.162, 1.747, 23.827], [0.162, 8.749, 23.829], [8.548, 3.504, 19.713], [6.682, 6.449, 18.078], [7.644, 10.491, 19.48], [7.45, 1.82, 20.229], [1.742, 1.812, 20.144], [3.008, 10.499, 21.818], [5.409, 8.746, 23.832], [4.272, 8.273, 19.522], [9.513, 3.497, 23.407], [6.532, 1.875, 15.86], [1.595, 5.252, 22.305], [1.663, 5.25, 20.187], [7.439, 3.604, 18.02], [0.771, 3.212, 14.107], [1.598, 1.75, 22.303], [0.477, 7.001, 22.014], [9.928, 4.904, 16.249], [6.848, 1.748, 22.312], [4.468, 2.865, 18.807], [1.689, 8.889, 20.127], [7.962, 6.861, 19.546], [0.243, 5.146, 18.131], [5.733, 3.499, 22.019], [10.193, 3.224, 18.721], [1.597, 8.75, 22.302], [0.482, 10.499, 22.013], [0.16, 5.249, 23.829], [5.406, 5.249, 23.832], [9.466, 7.408, 18.319], [2.718, 3.56, 19.522], [9.511, 6.998, 23.406], [8.259, 10.492, 21.826], [9.391, 5.38, 19.688], [5.734, 0.323, 18.951], [5.113, 4.232, 16.649], [4.18, 10.147, 19.817], [3.006, 3.5, 21.822], [9.516, 10.496, 23.406], [8.22, 5.25, 23.78], [8.222, 1.75, 23.781], [9.632, 9.016, 17.234], [2.966, 5.254, 23.776], [1.732, 6.725, 17.908], [10.442, 6.258, 13.432], [6.847, 8.748, 22.31], [3.002, 7.008, 21.82], [0.481, 3.5, 22.014], [2.97, 1.751, 23.775], [4.258, 7.0, 23.405], [5.41, 1.748, 23.832], [2.709, 7.031, 19.643], [9.635, 10.332, 19.15], [8.22, 8.748, 23.782], [5.793, 4.758, 18.54], [7.798, 3.72, 15.813], [7.827, 9.969, 17.352], [2.017, 4.095, 17.762], [8.815, 2.414, 14.306], [3.334, 5.745, 16.59], [3.194, 2.094, 15.602], [9.093, 8.267, 13.501], [1.023, 6.898, 11.374], [6.946, 1.593, 13.143], [6.596, 4.128, 13.997], [2.991, 0.231, 18.37], [2.672, 3.237, 14.213], [7.045, 6.561, 12.868], [7.801, 10.254, 14.096], [2.74, 10.143, 16.026], [6.938, 5.078, 20.234], [3.975, 5.508, 19.042], [9.111, 7.303, 11.401], [4.761, 0.105, 16.406], [0.462, 5.112, 14.679]]}, "structure_after_r2SCAN": {"cell_angstrom": [10.5, 10.5, 29.0], "elements": "O Si Si Si O O O Si O O O Si Si O Si O Si Si Si O Si O O Si O O O Si Si O O O O O Si O O Si O O Si O O O O Si O O Si O O O O Si O Si O O O Si Si O O Si O O O O O O O O Hf O O Hf O O O O Hf O O Hf Hf O Hf O O O Hf O Hf O O O O O Hf O Hf O O O Hf O O Hf O O Hf Hf O O Hf O O O O Hf Hf O O O O Hf O Hf O O Hf O O O Hf O O O Hf O Hf O O Hf Eu O O O Eu O Eu Eu Eu O O Ga O O Eu O O O O Ga", "tags": "11100011111001000110111001011001110001011000001100101011000001110010000121212211121221122211111221212111221211112122221122111122221211222222112111111111111111111111", "positions_angstrom": [[3.7, 3.027, 12.526], [3.744, 4.287, 11.448], [6.381, 7.369, 9.132], [1.159, 3.825, 5.956], [6.919, 7.622, 5.972], [6.469, 1.469, 6.193], [10.437, 4.433, 9.999], [9.304, 3.623, 10.824], [0.403, 0.72, 13.253], [7.31, 0.914, 11.153], [4.655, 8.46, 13.09], [8.874, 3.632, 6.282], [10.361, 4.846, 8.457], [6.501, 8.361, 15.041], [3.841, 4.795, 5.76], [1.033, 4.197, 7.543], [7.846, 0.888, 6.871], [8.204, 1.209, 9.889], [3.939, 9.086, 10.002], [4.77, 3.497, 5.361], [7.989, 6.211, 11.357], [9.716, 0.678, 10.056], [0.59, 8.77, 12.494], [8.081, 8.376, 6.856], [1.217, 0.791, 8.193], [8.382, 4.66, 11.612], [1.856, 8.238, 7.374], [5.079, 7.829, 14.522], [0.506, -0.003, 9.422], [8.982, 2.022, 6.575], [10.392, 9.069, 8.826], [5.096, 5.108, 11.93], [5.374, 8.307, 9.93], [2.723, 10.233, 13.219], [2.26, 1.358, 7.09], [3.602, 4.779, 7.359], [3.718, 9.927, 8.583], [10.336, 2.226, 13.378], [2.317, 4.683, 5.168], [8.394, 2.834, 9.778], [4.308, 10.013, 12.696], [7.567, 8.204, 8.415], [1.594, 2.268, 5.941], [10.159, 4.002, 5.33], [4.715, 6.122, 5.438], [6.066, 3.047, 6.244], [2.432, 5.168, 11.564], [4.282, 10.235, 11.125], [0.318, 7.854, 7.849], [0.245, 6.421, 8.623], [1.473, 0.04, 10.762], [8.157, 9.908, 6.314], [5.212, 0.447, 13.628], [4.162, 3.597, 8.302], [10.067, 2.695, 11.862], [6.011, 5.388, 13.208], [7.372, 3.883, 5.72], [3.384, 2.216, 7.902], [7.768, 0.681, 8.456], [3.17, 9.232, 7.207], [5.41, 7.195, 6.448], [4.049, 3.845, 9.892], [7.025, 6.25, 10.083], [1.292, 10.189, 12.343], [5.585, 6.609, 7.963], [2.811, 0.039, 6.314], [2.725, 8.119, 10.391], [9.612, 7.793, 6.728], [8.996, 4.578, 7.604], [4.389, 8.449, 6.516], [5.712, 3.369, 7.816], [5.188, 6.186, 14.395], [4.678, 10.513, 23.177], [2.572, 4.918, 14.791], [6.15, 10.514, 21.792], [1.45, 0.146, 19.051], [3.385, 8.771, 23.549], [8.67, 7.012, 21.598], [1.251, 10.052, 17.094], [7.505, 8.708, 19.974], [6.942, 10.241, 15.6], [8.674, 3.513, 21.599], [9.923, 8.37, 15.337], [4.678, 3.514, 23.18], [7.262, 5.266, 22.083], [3.864, 8.011, 15.59], [5.06, 2.032, 16.83], [6.145, 7.015, 21.79], [0.579, 1.763, 23.6], [0.578, 8.765, 23.602], [8.936, 3.507, 19.515], [7.065, 6.364, 17.846], [8.015, 10.515, 19.29], [7.827, 1.832, 20.044], [2.123, 1.842, 19.975], [3.425, 10.514, 21.591], [5.826, 8.762, 23.605], [4.577, 8.3, 19.153], [9.93, 3.513, 23.18], [6.762, 1.855, 15.736], [2.012, 5.268, 22.078], [2.032, 5.247, 19.99], [7.763, 3.534, 17.9], [1.0, 3.142, 14.046], [2.015, 1.766, 22.076], [0.894, 7.017, 21.787], [10.25, 4.882, 16.137], [7.265, 1.764, 22.085], [4.882, 2.896, 18.744], [2.079, 8.925, 19.91], [8.304, 6.891, 19.306], [0.665, 5.022, 17.909], [6.15, 3.515, 21.793], [10.593, 3.162, 18.572], [2.014, 8.766, 22.075], [0.899, 10.515, 21.786], [0.577, 5.265, 23.602], [5.823, 5.265, 23.606], [9.746, 7.679, 18.244], [3.116, 3.572, 19.379], [9.928, 7.014, 23.179], [8.676, 10.508, 21.599], [9.728, 5.399, 19.313], [6.092, 0.401, 18.745], [5.509, 4.155, 16.539], [4.548, 10.155, 19.572], [3.423, 3.516, 21.595], [9.933, 10.512, 23.179], [8.636, 5.266, 23.553], [8.639, 1.766, 23.554], [9.95, 9.149, 17.039], [3.383, 5.27, 23.549], [2.062, 6.672, 17.721], [10.557, 6.182, 13.322], [7.264, 8.764, 22.083], [3.418, 7.023, 21.593], [0.898, 3.516, 21.787], [3.386, 1.767, 23.548], [4.675, 7.016, 23.178], [5.827, 1.764, 23.605], [3.054, 7.044, 19.412], [9.996, 10.493, 18.938], [8.636, 8.763, 23.556], [6.141, 4.708, 18.423], [8.003, 3.823, 15.694], [8.15, 10.07, 17.192], [2.435, 4.008, 17.595], [8.992, 2.467, 14.214], [3.749, 5.729, 16.386], [3.519, 2.07, 15.54], [9.05, 8.315, 13.396], [1.066, 6.825, 11.282], [6.921, 1.757, 13.082], [6.683, 4.076, 13.836], [3.367, 0.405, 18.2], [2.902, 3.166, 14.162], [7.155, 6.523, 12.761], [7.974, 10.378, 13.934], [3.034, 10.186, 15.761], [7.331, 5.088, 20.044], [4.339, 5.515, 18.888], [9.191, 7.236, 11.276], [5.091, 0.04, 16.322], [0.714, 5.062, 14.515]]}, "run_times": ["melt and quench of 2 cells with the learned potential PET-MAD, 64 runs (164 atoms): 2,820 to 4,438 s each on 4 vCPUs (AMD EPYC, Intel Xeon).", "r²SCAN relaxation in VASP, 128 runs (164 atoms): 998 to 4,667 s each on 16 vCPUs (AMD EPYC, Intel Xeon).", "HSE06 single point in VASP, 4 runs (164 atoms): 1,735 to 1,908 s each on 16 vCPUs (AMD EPYC, Intel Xeon)."]}